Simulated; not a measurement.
{"formula": "LiNiFeF6", "space_group": "P4_2nm", "property": "effective masses", "method": {"name": "r²SCAN+U without spin–orbit coupling or phonons, as the bare bands' conductivity masses, averaged over each edge's carriers at 300 K", "program": "The DFT code and BoltzTraP2 26.3.1"}, "notes": ["A carrier's mass is the harmonic mean over directions.", "The distance to the next band is the least at one k-point, among the states within 0.1 eV of the edge.", "A density-of-states mass is that of one band with both spins which would hold as many carriers.", "The moments are held in their order, which a real crystal may have lost at 300 K. Another order, even of nearly the same energy, can halve or double a heavy mass.", "Values are capped at 50 mₑ. A heavier mass is only rough, and the interpolation's noise can make it far too light.", "These masses can depend strongly on the U, and with the same U two codes differed by a quarter in one of our tests. Real carriers in such a crystal may hop as small polarons, which are left out.", "The remaining notes are on the crystal's structure and ground state.", "In our tests on five chlorides and bromides, the gap in r²SCAN with a U was up to 1.5 eV too narrow. We have tested no fluoride, whose gap may be several eV too narrow.", "r²SCAN+U can choose the wrong magnetic order, or give one to a crystal that really has none."], "caution": "Some of these results are doubtful; see the notes after them.", "values": {"electron_mass_mₑ": "over 50", "electron_masses_by_direction_mₑ": {"in the ab plane": "over 50", "along c": 29}, "electron_density_of_states_mass_mₑ": 17, "effective_density_of_conduction_states_at_300_K_per_cm3": 1.7e+21, "conduction_bottom_at": "Γ", "distance_to_the_next_conduction_band_of_its_spin_eV": 0.0, "distance_to_the_conduction_bottom_of_the_other_spin_eV": 2.09, "hole_mass_mₑ": 27, "hole_masses_by_direction_mₑ": {"in the ab plane": 26, "along c": 30}, "hole_density_of_states_mass_mₑ": 15, "effective_density_of_valence_states_at_300_K_per_cm3": 1.4e+21, "valence_top_at": "Γ", "distance_to_the_next_valence_band_of_its_spin_eV": 0.0, "distance_to_the_valence_top_of_the_other_spin_eV": 0.2}, "structure": {"cell": {"a": 4.642, "c": 9.071}, "sites": [["Li", "2a", 0, 0, 0], ["Ni", "2a", 0, 0, 0.3301], ["Fe", "2a", 0, 0, 0.6661], ["F", "4c", 0.1941, 0.1941, 0.503], ["F", "4c", 0.1966, 0.1966, 0.8257], ["F", "4c", 0.204, 0.204, 0.1667]], "relaxed_in": "r²SCAN+U (U = 2.4 eV on Ni and 2.5 eV on Fe)", "starting_structure": "a calculated one from the Alexandria database"}, "ground_state": {"method": "r²SCAN+U", "program": "dft", "energy_above_hull_meV_per_atom": 0, "magnetic_order": "ferrimagnetic"}, "notes_on_the_results": {"notes": ["Electrons, whose edge lies at Γ: 83 mₑ in the ab plane and 28.6 along c, with a harmonic mean of 51. Their density-of-states mass, that of one band with both spins which would hold as many carriers as all their valleys do, is 16.9 mₑ. At the edge's own wavevector, the next band of its spin lies 0.09 eV higher. Among the states within 0.1 eV of the edge, that vertical distance falls to zero. The other spin's edge lies about 2.09 eV higher."], "on_the_method": {"known_error": "We have no test on magnets or on bands as narrow as its electrons' and holes', whose masses depend strongly on the functional and the U, and whose real carriers often hop as small polarons."}}, "run_times": {"this_property": ["r²SCAN+U single point with band energies, 5 runs (18 atoms, 192 k-points, spin-polarised): from 10 s (bands at 11 k-points) to 96 s (bands at 320 k-points) on 16 vCPUs, summing to 4.3 min.", "r²SCAN+U single point with band energies (18 atoms, 192 k-points, bands at 1 k-point, spin-polarised): 47 s on 4 vCPUs (Intel Xeon).", "BoltzTraP2, band interpolation and Boltzmann transport (18 atoms, 16 bands, 109 irreducible k-points): 6 s on 4 vCPUs (AMD EPYC).", "Together these used 72 vCPU-minutes."]}}